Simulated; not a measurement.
{"formula": "CdMnO2Cl", "space_group": "P2_1/m", "property": "electric field gradients and quadrupole couplings", "method": {"name": "r²SCAN+U (U = 1.7 eV on Mn)", "program": "dft", "known_error": "In our tests on 74 crystals, none a known magnet or with a U, 83 quadrupole couplings lay typically 10% from the measured ones, but small ones can be far off, and in four salts with nearly degenerate d orbitals Fe's Mössbauer splittings were mostly 1.6 to 3 times too large."}, "notes": ["The gradients are for atoms at rest. Vzz is the tensor's principal value of largest size. A coupling is the size of eQVzz/h, for the isotope's tabulated quadrupole moment Q (Stone, IAEA, INDC(NDS)-0833, 2021). A site's number counts its element's sites in the structure's order.", "The gradients are those of the magnetic state, whose order, uneven filling of the orbitals or slight distortion can give a site a gradient or an asymmetry that the structure's symmetry forbids. Where it makes a site's atoms differ, the largest is given. An NQR line leaves out the hyperfine field of that order, which would split it.", "The remaining notes are on the crystal's structure and ground state.", "In our tests on oxides, the gap in r²SCAN with a U missed measured ones by 0.5 eV on average, and was about as often too wide as too narrow.", "r²SCAN+U can choose the wrong magnetic order, or give one to a crystal that really has none."], "caution": "Some of these results are doubtful; see the notes after them.", "values": {"sites": {"Cd": {"Vzz_1e21_V_per_m2": -8.7, "asymmetry": 0.64}, "Mn": {"Vzz_1e21_V_per_m2": 5.83, "asymmetry": 0.49, "isotope": "55Mn", "quadrupole_coupling_size_MHz": 46.5, "highest_NQR_line_MHz": 13.4}, "O1": {"Vzz_1e21_V_per_m2": -4.9, "asymmetry": 0.92, "isotope": "17O", "quadrupole_coupling_size_MHz": 3.03, "highest_NQR_line_MHz": 0.813}, "O2": {"Vzz_1e21_V_per_m2": 3.09, "asymmetry": 0.93, "isotope": "17O", "quadrupole_coupling_size_MHz": 1.92, "highest_NQR_line_MHz": 0.512}, "Cl": {"Vzz_1e21_V_per_m2": 3.65, "asymmetry": 0.86, "Vzz_axis": "at 13° to its shortest bond (to Mn)", "isotope": "35Cl", "quadrupole_coupling_size_MHz": 7.22, "highest_NQR_line_MHz": 4.03}}}, "structure": {"cell": {"a": 6.204, "b": 3.7, "c": 7.865, "beta": 101.24}, "sites": [["Cd", "2e", 0.2343, 0.25, 0.0828], ["Mn", "2e", 1.0005, 0.25, 0.6399], ["O", "2e", 0.0548, 0.25, 0.4061], ["O", "2e", 0.9266, 0.25, 0.8559], ["Cl", "2e", 0.4182, 0.25, 0.7994]], "relaxed_in": "r²SCAN+U (U = 1.7 eV on Mn)", "starting_structure": "a calculated one from the Alexandria database"}, "ground_state": {"method": "r²SCAN+U", "program": "dft", "energy_above_hull_meV_per_atom": 80, "magnetic_order": "antiferromagnetic"}, "notes_on_the_results": {"notes": ["By Löwdin's projections, Cl's p orbital along the axis of Vzz holds 1.85 electrons, and the two across it 1.91 each on average. These counts move charge from anions to cations, so they compare only between sites with like neighbours, and to about 0.03 electron. In our tests an imbalance of under 0.2 electron followed the gradient poorly.", "Where the asymmetry is near 1, Vzz's sign and axis say little.", "The remaining notes are on the crystal's structure and ground state.", "The electrons with a U may settle in several states, and this is the lowest that a search found in this cell."]}, "run_times": {"this_property": ["r²SCAN+U single point with electric field gradients (20 atoms, 120 k-points, spin-polarised): 32 s on 16 vCPUs (Intel Xeon).", "r²SCAN+U single point (20 atoms, 120 k-points, spin-polarised): 40 s on 16 vCPUs (Intel Xeon).", "Together these used 19 vCPU-minutes."]}}